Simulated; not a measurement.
{"formula": "GeSi", "space_group": "P2_1", "property": "spin–orbit splittings at the band edges", "method": {"name": "r²SCAN with spin–orbit coupling", "program": "dft", "known_error": "In our tests on 11 semiconductors with no atom heavier than tellurium, r²SCAN's split-off energies were typically 5% under the measured ones (in Carrier and Wei, arXiv:cond-mat/0403409), while its gaps are usually too narrow, and its spin splittings have had only one test against measurement (Sakano et al., arXiv:1205.3005)."}, "notes": ["The bands, and so the gap, were made self-consistent with spin–orbit coupling, with no atom moved.", "Coordinates of k are in the reciprocal axes of the conventional cell."], "values": {"r²SCAN_gap_without_the_coupling_eV": 0.67, "r²SCAN_gap_with_the_coupling_eV": 0.62, "valence_top_at": "Γ", "conduction_bottom_at": "zone-boundary point k = (0, 0, 0.5)", "valence_split_off_energy_eV": 0.17, "valence_spin_splitting_meV": 0, "valence_spin_splitting_coefficient_α_eV_Å": "under 0.05", "conduction_spin_splitting_meV": 0, "conduction_spin_splitting_coefficient_α_eV_Å": "under 0.05"}, "measured": ["Measured on Si0.5Ge0.5 (alloy, amorphous): optical gap 1.43 eV (film, hydrogenated a-Si,Ge:H, about 50 at.% Ge, magnetron sputtered, Tauc plot).", "Measured on Si0.5Ge0.5 (alloy, amorphous): optical gap 1.45 eV (film, hydrogenated a-Si,Ge:H, about 50 at.% Ge, glow discharge, Tauc plot)."], "structure": {"cell": {"a": 11.099, "b": 5.55, "c": 11.099, "beta": 90}, "sites": [["Ge", "2a", 0.0009, 0, 0.3764], ["Ge", "2a", 0.123, 0.2595, 0.9978], ["Ge", "2a", 0.1269, 0.7593, 0.7498], ["Ge", "2a", 0.247, 0.0003, 0.1262], ["Ge", "2a", 0.249, 0.5078, 0.3783], ["Ge", "2a", 0.3731, 0.7491, 0.9979], ["Ge", "2a", 0.3768, 0.2493, 0.2538], ["Ge", "2a", 0.4971, 0.0082, 0.8716], ["Si", "2a", 0.0008, 0.5077, 0.1264], ["Si", "2a", 0.1231, 0.7494, 0.2501], ["Si", "2a", 0.1268, 0.2496, 0.5016], ["Si", "2a", 0.2507, 0.5009, 0.8715], ["Si", "2a", 0.2526, 0.008, 0.6234], ["Si", "2a", 0.373, 0.2592, 0.7459], ["Si", "2a", 0.3769, 0.759, 0.5017], ["Si", "2a", 0.4972, 0.5012, 0.6216]], "relaxed_in": "r²SCAN", "starting_structure": "a calculated one from the Alexandria database"}, "ground_state": {"method": "r²SCAN", "program": "dft", "energy_above_hull_meV_per_atom": 8, "magnetic_order": "none"}, "notes_on_the_results": {"notes": ["Without the coupling, the valence edge at Γ has three levels within 22 meV. With it, the second pair of levels there lies 17 meV lower than the first, and the third 183 meV lower. That fits one threefold level which the crystal field has split, with a split-off energy of 174 meV, though the levels' orbitals weren't examined.", "Without the coupling, the conduction edge isn't a threefold level that lies clear of the other bands, so it gets no split-off energy.", "Spins at the valence edge: the band's two branches lie within 1 meV of each other. Near Γ they have no splitting that is linear in k, or one with a coefficient under 0.05 eV Å. The fit gives about 0.046, which is too small to be resolved here.", "Spins at the conduction edge: the band's two branches lie within 1 meV of each other. Near the zone-boundary point k = (0, 0, 0.5) they have no splitting that is linear in k, or one with a coefficient under 0.05 eV Å. The fit gives about 0.020, which is too small to be resolved here.", "The remaining notes are on the crystal's structure and ground state.", "At its size, the gap in r²SCAN is typically 20 to 40% too narrow, by our tests, and can be under half the real one."]}, "run_times": {"this_property": ["r²SCAN+SOC single point with band energies (32 atoms, 24 k-points, with a search for the band edges over many further k-points): 4.3 min on 16 vCPUs (AMD EPYC)."]}}